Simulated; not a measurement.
{"formula": "C18H14Cl2N2Pt", "space_group": "C2/c", "property": "Bader charges", "method": {"name": "r²SCAN+rVV10, with Bader's analysis of the density", "program": "our DFT code", "known_error": "In our tests on over 100 crystals, our DFT code's and VASP's mean charges of an element differed by 0.01 e in the median, and by about 0.3 e at most, in perchlorates, where our DFT code's match a calculation with all the electrons."}, "notes": ["Sites are numbered by element in the order of the structure's list, and are given only where an element's atoms differ by 0.05 e or more.", "A Bader charge is not an oxidation state: in a salt it's usually smaller, and in an alloy it also counts how the atoms share the space.", "Our own script averages the atoms' charges, and gives any maximum of the density on a bond between two like atoms of a non-metal or metalloid to those atoms.", "The values leave out spin–orbit coupling.", "The remaining notes are on the crystal's structure and ground state.", "In a crystal of molecules, the gap in r²SCAN+rVV10 was typically 35 to 45% narrower than by G₀W₀ in our tests.", "With spin–orbit coupling a gap in r²SCAN+rVV10 is usually too narrow, so it needn't be nearer the real one than the gap without."], "structure": {"cell": {"a": 16.148, "b": 6.792, "c": 15.78, "beta": 117.25}, "sites": [["N", "8f", 0.109, 0.1837, 0.034], ["H", "8f", 0.0213, 0.389, 0.9414], ["H", "8f", 0.0512, 0.5056, 0.713], ["H", "8f", 0.0828, 0.1698, 0.7862], ["H", "8f", 0.1423, 0.3571, 0.4782], ["H", "8f", 0.16, 0.1552, 0.6244], ["H", "8f", 0.1786, 0.2565, 0.2578], ["H", "8f", 0.1923, 0.0649, 0.4003], ["Pt", "4a", 0, 0, 0], ["C", "8f", 0.0927, 0.3603, 0.9935], ["C", "8f", 0.1208, 0.462, 0.7647], ["C", "8f", 0.1377, 0.2783, 0.8053], ["C", "8f", 0.1618, 0.503, 0.0152], ["C", "8f", 0.1939, 0.401, 0.2906], ["C", "8f", 0.1978, 0.1351, 0.1003], ["C", "8f", 0.2169, 0.0517, 0.6437], ["C", "8f", 0.2285, 0.2257, 0.8742], ["C", "8f", 0.2486, 0.0399, 0.9187], ["Cl", "8f", 0.0099, 0.1081, 0.3663]], "relaxed_in": "r²SCAN+rVV10", "starting_structure": "a measured one from the Crystallography Open Database"}, "values": {"mean_charges_e": {"N": -1.25, "H": 0.09, "Pt": 0.69, "C": 0.09, "Cl": -0.53}, "charges_of_unlike_sites_e": {"C1": 0.54, "C2": -0.04, "C3": -0.03, "C4": -0.01, "C5": -0.03, "C6": 0.44, "C7": -0.02, "C8": 0.0, "C9": -0.03}, "mean_basin_volumes_Å3": {"N": 11.3, "H": 6.1, "Pt": 20.9, "C": 10.8, "Cl": 30.6}}, "ground_state": {"method": "r²SCAN+rVV10", "program": "our DFT code", "energy_above_hull_meV_per_atom": 206, "magnetic_order": "none"}, "run_times": {"this_property": ["Our DFT code, r²SCAN+rVV10 single point with Bader charges (74 atoms, 64 k-points): 41 s on 16 vCPUs (Intel Xeon)."]}}